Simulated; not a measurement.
{"formula": "CaY2GaN", "space_group": "P4/mmm", "property": "relaxed structure and formation energy", "method": {"name": "r²SCAN", "program": "dft", "known_error": "On compounds other than oxides and halides in our tests, it missed measured formation enthalpies by 0.06 eV per atom and volumes by 1.6% on average. Its competing phases and elements may have used any of our builds. Put on one zero, their energies agreed within 0.13 meV per atom in nine of ten, but about one magnetic run in fifty ended in another state."}, "notes": ["A learned potential took the relaxation's first steps, and DFT finished it. No distortion of lower symmetry was looked for, except any that an order of spins or orbitals brings, so the crystal may be unstable against one.", "The hull is built from a list of measured and predicted phases of these elements, in the same method. Most of those were relaxed by a learned potential and then loosely by DFT, which in a few left the potential's cell as it was.", "In our tests the cohesive energies of 22 transition metals missed by 0.4 eV per atom on average, and a compound carries its elements' errors in proportion.", "The states at the Fermi level are averaged over about 0.1 eV.", "The formation energy is relative to fcc Ca, hcp Y (ferromagnetic in r²SCAN, unlike the real metal; the moments lower that metal by about 40 meV per Y atom), α-Ga and N₂ molecules.", "Our list of phases has no other structure of this formula, so none was compared."], "caution": "Some of these results are doubtful; see the notes after them.", "values": {"formation_energy_eV_per_atom": -1.048, "energy_above_hull_meV_per_atom": 42, "cohesive_energy_eV_per_atom": 4.64, "band_gap_eV": 0.0, "states_at_fermi_level_per_eV_per_atom": 0.08, "unenhanced_sommerfeld_coefficient_mJ_per_K2_per_mol_of_atoms": 0.18, "density_g_per_cm3": 4.65, "volume_Å3_per_atom": 21.54, "magnetic_order": "none", "dimensions_of_bonding": 3, "is_polar": false, "nearest_neighbours_Å": {"Ca–N": 2.37, "Y–N": 2.38, "Y–Ga": 3.36}, "neighbours": {"Ca": "2 N at 2.37 Å (180° apart), 8 Y at 3.36 Å and 4 Ga at 3.37 Å", "Y": "2 N at 2.38 Å (180° apart), 4 Ca at 3.36 Å, 4 Ga at 3.36 Å and 4 Y at 3.37 Å", "Ga": "8 Y at 3.36 Å and 4 Ca at 3.37 Å [cuboctahedron]", "N": "2 Ca at 2.37 Å and 4 Y at 2.38 Å [NCa₂Y₄ octahedron]"}, "lowest_mixture_of_other_formulas": [{"formula": "YGa", "space_group": "Cmcm", "share_of_atoms": 0.4, "formation_energy_eV_per_atom": -0.764, "structure_is_from": "the Materials Project"}, {"formula": "YN", "space_group": "Fm-3m", "share_of_atoms": 0.4, "formation_energy_eV_per_atom": -1.959, "structure_is_from": "the Materials Project"}, {"formula": "Ca", "share_of_atoms": 0.2}], "energy_above_that_mixture_meV_per_atom": 42}, "structure": {"cell": {"a": 4.767, "c": 4.74}, "sites": [["Ca", "1a", 0, 0, 0], ["Y", "2e", 0, 0.5, 0.5], ["Ga", "1c", 0.5, 0.5, 0], ["N", "1b", 0, 0, 0.5]], "relaxed_in": "r²SCAN", "before_relaxation": {"source": "a calculated one from the Alexandria database", "space_group": "P4/mmm", "cell": {"a": 4.79, "c": 4.773}, "sites": [["Ca", "1a", 0, 0, 0], ["Y", "2e", 0, 0.5, 0.5], ["Ga", "1c", 0.5, 0.5, 0], ["N", "1b", 0, 0, 0.5]]}}, "notes_on_the_results": {"notes": ["No lower state came from starting with parallel spins.", "It has no gap, as the valence and conduction bands overlap, by at least 0.29 eV.", "Its bands, in r²SCAN, touch or overlap only slightly, and that functional can close a real gap."]}, "run_times": {"relaxation_and_ground_state": ["The learned potential PET-MAD, first guess at the structure, which DFT may not use (5 atoms): 8 s on 4 vCPUs (AMD EPYC).", "r²SCAN single point, 5 runs (5 atoms): from 6 s (288 k-points, light settings) to 11 s (864 k-points) on 4 vCPUs (AMD EPYC), summing to 43 s.", "r²SCAN relaxation (5 atoms, 320 k-points, 5 steps): 12 s on 4 vCPUs (AMD EPYC).", "r²SCAN single point with band energies, 3 runs (5 atoms, 384 k-points): from 8 s (bands at 22 k-points) to 11 s (bands at 207 k-points) on 4 vCPUs (AMD EPYC), summing to 28 s.", "r²SCAN single point with band energies (5 atoms, 384 k-points, bands at 596 k-points): 8 s on 16 vCPUs (AMD EPYC).", "Together these used 8.2 vCPU-minutes."]}}